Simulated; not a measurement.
{"formula": "InGa2MoO6", "space_group": "C2/c", "property": "refractive index and optical absorption", "method": {"name": "r²SCAN+U by independent particles, moved to HSE06's gap, without excitons, local fields, phonons or spin–orbit coupling", "program": "dft", "known_error": "We have no test on magnets, and in our tests on 54 other crystals with direct gaps over 1.2 eV, it missed the refractive index measured below the gap by 3% on average."}, "notes": ["In a magnet one shift for all transitions is crude, and those within an ion's own shell, which colour many such crystals, are missing.", "Spin–orbit coupling, which is left out, may change the gap and this spectrum.", "The onsets share the error of HSE06's gap. In our one test on a magnet of a 4d or 5d metal HSE06's gap was about 2 eV wider than the measured one, and in 44 magnetic insulators of 3d metals it missed by 0.7 eV on average.", "The remaining notes are on the crystal's structure and ground state.", "The gap in r²SCAN+U may be too narrow, but a U on Mo or W can also open a gap in a crystal that is really a metal.", "r²SCAN+U can choose the wrong magnetic order, or give one to a crystal that really has none."], "caution": "Some of these results are doubtful; see the notes after them.", "values": {"refractive_index_at_long_wavelengths": 2.02, "electronic_permittivity": 4.07, "refractive_index_at_589_nm": 2.09, "refractive_index_at_589_nm_by_polarisation": {"at 5° from a": 2.04, "along b": 2.09, "nearly perpendicular to the ab plane": 2.13}, "birefringence_at_long_wavelengths": 0.08, "birefringence_at_589_nm": 0.088, "abbe_number": null, "onset_of_direct_absorption_at_1_per_μm_eV": 2.88, "onset_above_band_gap_eV": 1.32, "onset_of_direct_absorption_at_10_per_μm_eV": 4.39, "direct_absorption_at_589_nm_per_μm": 0.13, "efficiency_of_an_ideal_solar_cell_0.5_μm_thick_by_direct_absorption_percent": 6.6}, "structure": {"cell": {"a": 9.703, "b": 9.253, "c": 5.492, "beta": 99.87}, "sites": [["In", "4e", 0, 0.0945, 0.25], ["Ga", "8f", 0.1888, 0.4103, 0.3001], ["Mo", "4e", 0, 0.7248, 0.25], ["O", "8f", 0.1147, 0.093, 0.6302], ["O", "8f", 0.1163, 0.258, 0.1121], ["O", "8f", 0.1373, 0.4258, 0.6109]], "relaxed_in": "r²SCAN+U (U = 2.7 eV on Mo)", "starting_structure": "a calculated one from the Alexandria database"}, "ground_state": {"method": "r²SCAN+U", "program": "dft", "energy_above_hull_meV_per_atom": 17, "magnetic_order": "antiferromagnetic"}, "notes_on_the_results": {"notes": ["The least direct gap is 1.90 eV, as in HSE06. The band gap in HSE06 is 1.56 eV, and without phonons nothing is absorbed between the two.", "The transition across r²SCAN+U's least direct gap, at Γ, is weak: its Kane energy 2|p|²/m is 0.03 eV, as a mean over polarisations. The first transition at that point whose mean Kane energy is 1 eV or more lies 1.13 eV higher.", "Direct absorption that is under 1 per μm, but can still matter in a thick piece, begins at the least direct gap of 1.90 eV.", "Some polarisation reaches 1 per μm at 2.67 eV, and at 3.03 eV all of them do, a spread of 0.36 eV. The first polarisation lies at 24° from c and the last at 48° from c, 72° apart.", "Up to 9 eV, the mean ε₂, smoothed, has a peak of 4.4 at 7.6 eV.", "Light of 589 nm lies above the direct gap, so the index there is the real part of a complex one, which we haven't tested and which can change fast with the wavelength. The mean index rises by 0.0505 from 656 to 486 nm, for an Abbe number of 21.6, which doesn't count, since the crystal absorbs at or near those wavelengths.", "Sunlight (AM1.5G) offers 26.8 mA/cm² above the band gap of 1.56 eV, of which a film 500 nm thick on a mirror, with no reflection at its front, absorbs 5.9 by direct transitions. With only the radiative loss of a perfect absorber with that gap, a film's efficiency would be 6.6%. With so indirect a gap a real film also absorbs with a phonon's help, as silicon does, and could be far more efficient.", "HSE06 can hold up moments and open a false gap in a compound of a 4d or 5d metal that is really a metal, as many ruthenates and molybdates are."]}, "run_times": {"this_property": ["HSE06 single point with band energies (20 atoms, 36 k-points, bands at 4 k-points, spin-polarised): 86 s on 16 vCPUs (AMD EPYC).", "PBEsol+U single point (20 atoms, 12 k-points, spin-polarised): 10 s on 4 vCPUs (AMD EPYC).", "HSE06 single point (20 atoms, 36 k-points, spin-polarised): 2.4 min on 16 vCPUs (AMD EPYC).", "r²SCAN+U single point with independent-particle optics, 2 runs (20 atoms, 180 k-points, spin-polarised): 63 s (1 k-point for the optics, 38 empty bands) and 18 min (65 empty bands) on 16 vCPUs (AMD EPYC).", "Together these used 6.0 vCPU-hours."]}}